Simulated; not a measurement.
{"formula": "TiN", "space_group": "Fm-3m", "property": "the elastic constants, and the bulk, shear and Young's moduli", "method": {"name": "small strains, starting from the crystal as relaxed in PBEsol", "program": "our DFT code", "run_in": "PBEsol", "as_run": ["Our DFT code strained the relaxed crystal, in PBEsol."], "in_general": "The cell is strained slightly along each independent direction, its atoms are relaxed, and the elastic constants are read from the stresses, in the ground state's own method and magnetic order. The moduli are Hill's means for a dense polycrystal at 0 K. They say how a perfect crystal gives at first, and nothing of when it yields or breaks. Our DFT code, VASP or ABINIT gives the forces and stresses, and our own scripts fit the constants to them. Outside our DFT code they also relax the atoms, and they correct VASP's stress for its cutoff."}, "notes": ["Our DFT code strained the relaxed crystal, in PBEsol."], "values": {"bulk_modulus_in_GPa": 302, "shear_modulus_in_GPa": 202, "Young's_modulus_in_GPa": 497}, "structure": {"cell": {"a": 4.204}, "sites": [["Ti", "4a", 0, 0, 0], ["N", "4b", 0.5, 0.5, 0.5]], "relaxed_in": "PBEsol", "starting_structure": "a measured one from the Crystallography Open Database"}, "notes_on_the_results": {"notes": ["Elastic constants in GPa (atoms relaxed under strains of about 2%): C₁₁ = 648, C₁₂ = 129, C₄₄ = 171.", "A polycrystal, by Hill's mean: bulk modulus 302 GPa, shear modulus 202 GPa, Young's modulus 497 GPa, Poisson's ratio 0.23."]}, "run_times": {"this_calculation": ["Our DFT code, PBEsol relaxation in a fixed cell for the elastic constants, 2 runs (2 atoms, 27×27×27 k-mesh, 1 step): 3 s each on 16 vCPUs (AMD EPYC)."]}}